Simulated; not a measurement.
{"formula": "C16H11NOS", "space_group": "Cc", "property": "refractive index and optical absorption", "method": {"name": "r²SCAN+rVV10 by independent particles, moved to HSE06's gap, without excitons, local fields, phonons or spin–orbit coupling", "program": "dft", "known_error": "In our tests on three crystals of molecules or rare-gas atoms the refractive index was 6 to 9% too high, partly because their relaxed cells are denser than the measured ones."}, "notes": ["Local fields, which are strong in a molecule or a molecular ion, would lower the index most along its bonds, and can halve the birefringence, though they hardly changed a carbonate's.", "The onsets rest on HSE06's gap, which is too narrow in such crystals, and leave out excitons, which lower a real edge and so take back much of that error, or reverse it. In our two tests, that gap lay 0.3 and 0.4 eV above the measured edge of absorption.", "Coordinates of k are in the reciprocal axes of the conventional cell.", "The remaining notes are on the crystal's structure and ground state.", "In a crystal of molecules, the gap in r²SCAN+rVV10 was typically 35 to 45% narrower than by G₀W₀ in our tests."], "values": {"refractive_index_at_long_wavelengths": 1.94, "electronic_permittivity": 3.76, "refractive_index_at_589_nm": 2.04, "refractive_index_at_589_nm_by_polarisation": {"at 19° from a": 1.7, "along b": 2.13, "at 45° from c": 2.24}, "birefringence_at_long_wavelengths": 0.438, "birefringence_at_589_nm": 0.541, "abbe_number": 11, "onset_of_direct_absorption_at_1_per_μm_eV": 3.2, "onset_above_band_gap_eV": 0.05, "onset_of_direct_absorption_at_10_per_μm_eV": 3.82, "direct_absorption_at_589_nm_per_μm": 0, "efficiency_of_an_ideal_solar_cell_0.5_μm_thick_by_direct_absorption_percent": 2.5}, "structure": {"cell": {"a": 12.74, "b": 11.252, "c": 9.339, "beta": 116.03}, "sites": [["C", "4a", 0, 0.0313, 0], ["C", "4a", 0.0285, 0.3543, 0.8936], ["C", "4a", 0.0591, 0.4392, 0.0137], ["C", "4a", 0.0835, 0.0365, 0.1674], ["C", "4a", 0.1146, 0.298, 0.864], ["C", "4a", 0.1237, 0.0645, 0.7714], ["C", "4a", 0.1273, 0.1467, 0.2295], ["C", "4a", 0.1762, 0.4655, 0.1071], ["C", "4a", 0.2089, 0.1591, 0.3892], ["C", "4a", 0.2322, 0.3246, 0.9575], ["C", "4a", 0.2432, 0.053, 0.4822], ["C", "4a", 0.2621, 0.4072, 0.0797], ["C", "4a", 0.2559, 0.2696, 0.46], ["C", "4a", 0.3242, 0.0617, 0.6436], ["C", "4a", 0.3353, 0.275, 0.6175], ["C", "4a", 0.37, 0.1703, 0.7092], ["H", "4a", -0.0084, 0.4831, 0.0354], ["H", "4a", 0.0979, 0.2245, 0.1532], ["H", "4a", 0.201, 0.4687, 0.7012], ["H", "4a", 0.2275, 0.3496, 0.3882], ["H", "4a", 0.2994, 0.2821, 0.9345], ["H", "4a", 0.3535, 0.4273, 0.153], ["H", "4a", 0.3485, 0.0189, 0.2135], ["H", "4a", 0.3707, 0.3591, 0.6742], ["H", "4a", 0.433, 0.1762, 0.8335], ["H", "4a", 0.4377, 0.1699, 0.3226], ["H", "4a", 0.4765, 0.3805, 0.4417], ["O", "4a", 0.4574, 0.4407, 0.9254], ["N", "4a", 0.1998, 0.0558, 0.9212], ["S", "4a", 0.0646, 0.2055, 0.6929]], "relaxed_in": "r²SCAN+rVV10", "starting_structure": "a measured one from the Crystallography Open Database"}, "ground_state": {"method": "r²SCAN+rVV10", "program": "dft", "energy_above_hull_meV_per_atom": 219, "magnetic_order": "none"}, "notes_on_the_results": {"notes": ["Every transition is moved up by 0.73 eV, which makes the least direct gap 3.20 eV, as in HSE06. The band gap in HSE06 is 3.15 eV, and without phonons nothing is absorbed between the two.", "The transition across r²SCAN+rVV10's least direct gap, at a point near k = (0.07, 0.47, −0.07), is weak: its Kane energy 2|p|²/m is 0.04 eV, as a mean over polarisations. The first transition at that point whose mean Kane energy is 1 eV or more lies 0.73 eV higher.", "Some polarisation reaches 1 per μm at 3.20 eV, and at 3.72 eV all of them do, a spread of 0.52 eV. The first polarisation lies nearly perpendicular to the ab plane and the last at 16° from a, 84° apart. In between, the strongest absorption falls back to 0.04 per μm, at 3.64 eV.", "Up to 10 eV, the mean ε₂, smoothed by 0.1 eV, has 5 peaks, of which the lowest in energy and the most prominent are 0.94 at 3.4 eV, 5.7 at 4.1 eV, 3.6 at 5.0 eV and 4.5 at 6.0 eV.", "Sunlight (AM1.5G) offers 1.2 mA/cm² above the band gap of 3.15 eV, of which a film 500 nm thick on a mirror, with no reflection at its front, absorbs 0.9. With only the radiative loss of a perfect absorber with that gap, a film's efficiency would be 2.5%.", "The remaining notes are on the crystal's structure and ground state.", "Its volume ends 7% smaller than in the measured structure from which it began. The calculation leaves out thermal and zero-point expansion."]}, "run_times": {"this_property": ["HSE06 single point with band energies (60 atoms, 18 k-points, bands at 6 k-points): 44 s on 32 vCPUs (Intel Xeon).", "r²SCAN+rVV10 single point with independent-particle optics (60 atoms, 36 k-points, 237 bands, k·p interpolation between the k-points): 46 s on 16 vCPUs (AMD EPYC).", "r²SCAN+rVV10 single point with independent-particle optics (60 atoms, 36 k-points, 1 k-point for the optics, 78 empty bands): 55 s on 16 vCPUs (Intel Xeon).", "Together these used 50 vCPU-minutes."]}}